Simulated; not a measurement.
{"formula": "BaMo2O2(P2O7)2", "space_group": "P2_1/c", "property": "band gap", "method": {"name": "HSE06, without phonons or spin–orbit coupling", "program": "dft", "known_error": "In our one test on a magnet of a 4d or 5d metal HSE06's gap was about 2 eV wider than the measured one, and in 44 magnetic insulators of 3d metals it missed by 0.7 eV on average."}, "notes": ["HSE06's band edges were sought on its k-mesh, at points where the ground state's bands lie at or near their edges, and where its own levels pointed to a narrower gap. So a place that symmetry doesn't fix is usually taken from those bands, and is only rough.", "Excitations within a partly filled d shell can absorb light far below this gap.", "An atomic sphere holds only a third to three quarters of a 4d or 5d ion's spin.", "Coordinates of k are in the reciprocal axes of the conventional cell.", "The remaining notes are on the crystal's structure and ground state.", "The gap in r²SCAN+U may be too narrow, but a U on Mo or W can also open a gap in a crystal that is really a metal.", "r²SCAN+U can choose the wrong magnetic order, or give one to a crystal that really has none.", "A U can give moments to a compound with one d electron that really has none, as it does the metal SrVO₃, and VO₂, whose ions really pair."], "caution": "Some of these results are doubtful; see the notes after them.", "structure": {"cell": {"a": 8.039, "b": 7.931, "c": 12.33, "beta": 128.98}, "sites": [["Ba", "2a", 0, 0, 0], ["Mo", "4e", 0.3845, 0.2226, 0.8386], ["P", "4e", 0.0355, 0.6022, 0.2108], ["P", "4e", 0.3455, 0.091, 0.567], ["O", "4e", 0.0889, 0.1437, 0.2361], ["O", "4e", 0.1114, 0.7484, 0.178], ["O", "4e", 0.139, -0.001, 0.4356], ["O", "4e", 0.2052, 0.0279, 0.8113], ["O", "4e", 0.2782, 0.1939, 0.6391], ["O", "4e", 0.3806, 0.6235, 0.5803], ["O", "4e", 0.4245, 0.2118, 0.5124], ["O", "4e", 0.4954, 0.0445, 0.3366]], "relaxed_in": "r²SCAN+U (U = 2.7 eV on Mo)", "starting_structure": "a calculated one from the Materials Project"}, "values": {"band_gap_eV": 3.24, "gap_type": "direct", "valence_top_at": "near k = (0.33, 0.25, −0.5)", "conduction_bottom_at": "near k = (0.33, 0.25, −0.5)", "least_direct_gap_eV": 3.24, "sizes_of_the_largest_moments_within_atomic_spheres_μB": {"Mo": 0.42}}, "ground_state": {"method": "r²SCAN+U", "program": "dft", "energy_above_hull_meV_per_atom": 0, "band_gap_eV": 2.7, "magnetic_order": "antiferromagnetic"}, "notes_on_the_results": {"notes": ["The valence bands are as high at the zone-boundary point k = (0, 0, 0.5), to within 0.01 eV.", "HSE06 can hold up moments and open a false gap in a compound of a 4d or 5d metal that is really a metal, as many ruthenates and molybdates are.", "The remaining notes are on the crystal's structure and ground state.", "Another structure of this formula, a measured one (COD 1001448) in space group P2_1/c too but with its atoms arranged differently, lies 6 meV per atom above the crystal."]}, "run_times": {"this_property": ["HSE06 single point with band energies (46 atoms, 12 k-points, bands at 2 k-points, spin-polarised): 1.7 min on 32 vCPUs (AMD EPYC)."]}}